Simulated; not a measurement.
{"formula": "Fe3S8", "space_group": "R-3", "property": "electric field gradients and quadrupole couplings", "method": {"name": "r²SCAN", "program": "dft", "known_error": "In our tests on 74 crystals, none a known magnet or with a U, 83 quadrupole couplings lay typically 10% from the measured ones, but small ones can be far off, and in four salts with nearly degenerate d orbitals Fe's Mössbauer splittings were mostly 1.6 to 3 times too large."}, "notes": ["The gradients are for atoms at rest. Vzz is the tensor's principal value of largest size. A coupling is the size of eQVzz/h, for the isotope's tabulated quadrupole moment Q (Stone, IAEA, INDC(NDS)-0833, 2021). A site's number counts its element's sites in the structure's order.", "The gradients are those of the magnetic state, whose order, uneven filling of the orbitals or slight distortion can give a site a gradient or an asymmetry that the structure's symmetry forbids. Where it makes a site's atoms differ, the largest is given. An NQR line leaves out the hyperfine field of that order, which would split it.", "The remaining notes are on the crystal's structure and ground state.", "Without a U, r²SCAN can turn an insulating sulfide or selenide with moments into a metal, as r²SCAN did GaV₄S₈ in our tests, though most such metals had no gap in HSE06 either.", "r²SCAN can give a metal moments that are too large, or that the real one lacks, and can choose the wrong order."], "caution": "Some of these results are doubtful; see the notes after them.", "structure": {"cell": {"a": 7.786, "c": 9.434}, "sites": [["Fe", "9d", 0.5, 0, 0.5], ["S", "6c", 0, 0, 0.115], ["S", "18f", 0.0204, 0.2726, 0.3654]], "relaxed_in": "r²SCAN", "starting_structure": "a calculated one from the Alexandria database"}, "values": {"sites": {"Fe": {"Vzz_1e21_V_per_m2": 2.87, "asymmetry": 0.71}, "S1": {"Vzz_1e21_V_per_m2": 16.6, "asymmetry": 0.0, "Vzz_axis": "along c (towards a neighbouring S)", "isotope": "33S", "quadrupole_coupling_size_MHz": 27.9, "highest_NQR_line_MHz": 14.0}, "S2": {"Vzz_1e21_V_per_m2": 18.3, "asymmetry": 0.47, "Vzz_axis": "towards a neighbouring S", "isotope": "33S", "quadrupole_coupling_size_MHz": 30.8, "highest_NQR_line_MHz": 16.0}}}, "ground_state": {"method": "r²SCAN", "program": "dft", "energy_above_hull_meV_per_atom": 77, "magnetic_order": "ferromagnetic"}, "notes_on_the_results": {"notes": ["By Löwdin's projections, S1's p orbital along the axis of Vzz holds 1.15 electrons, and the two across it 1.58 each on average; S2's p orbital along the axis of Vzz holds 1.11 electrons, and the two across it 1.60 each on average. These counts move charge from anions to cations, so they compare only between sites with like neighbours, and to about 0.03 electron. In our tests such counts followed large changes of a gradient, but not always those of about 10%.", "At Fe, a coarser mesh of k-points may change the gradient by up to a quarter, or by 0.04 × 10²¹ V/m² where it is small."]}, "run_times": {"this_property": ["r²SCAN single point with electric field gradients, 2 runs (11 atoms, spin-polarised): 25 s (648 k-points) and 41 s (1,088 k-points) on 16 vCPUs (AMD EPYC).", "r²SCAN single point (11 atoms, 800 k-points, spin-polarised): 37 s on 16 vCPUs (AMD EPYC).", "Together these used 27 vCPU-minutes."]}}